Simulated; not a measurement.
{"formula": "GeS", "space_group": "Pnma", "property": "the electronic and static permittivities, Born charges and optical vibrations at Γ", "method": {"name": "the dielectric response, starting from the crystal as relaxed in revPBE", "program": "our DFT code", "run_in": "revPBE", "as_run": ["Our DFT code calculated the response to a field and the vibrations at Γ by perturbation theory in revPBE, for the relaxed crystal."], "by_quantity": ["birefringence: revPBE, of the electrons alone, at long wavelengths; in size", "refractive index: revPBE, of the electrons alone, at long wavelengths"], "in_general": "Perturbation theory gives the electronic permittivity and, except in most magnets, the Born charges. Where it can't take the ground state's functional, another stands in. Harmonic vibrations give the ions' part. Against measurements, r²SCAN's electronic permittivity was typically 5% off (HSE06's 2%), at worst 31% high or 66% low, and the top frequency 3%. Across 120 crystals, r²SCAN's static permittivity was typically 4% off below 20, and 21% above. Our DFT code gives the electrons' response and force constants. A repeat uses VASP. Our own scripts take slopes where runs give only forces or Berry phases, impose symmetry and sum rules, find the modes, and apply Gonze and Lee's formulas."}, "notes": ["Our DFT code calculated the response to a field and the vibrations at Γ by perturbation theory in revPBE, for the relaxed crystal."], "caution": "Some of these results are doubtful; see the notes after them.", "values": {"electronic_permittivity": 4.73, "static_permittivity": 7.2, "refractive_index": 2.176, "birefringence": 0.921, "lowest_optical_vibration_at_Γ_in_cm⁻¹": 0, "highest_vibration_at_Γ_without_the_longitudinal_shift_in_cm⁻¹": 341, "highest_vibration_at_Γ_with_the_longitudinal_shift_in_cm⁻¹": 341}, "structure": {"cell": {"a": 16.545, "b": 3.613, "c": 4.85}, "sites": [["Ge", "4c", 0.1713, 0.25, 0.1628], ["S", "4c", 0.3115, 0.25, 0.9992]], "relaxed_in": "revPBE", "starting_structure": "a measured one from the Crystallography Open Database"}, "notes_on_the_results": {"notes": ["Electronic permittivity ε∞, with the ions held: 2.38 along a, 6.08 along b and 5.74 along c, with a mean of 4.73. Well below the gap and above the vibrations, the mean gives a refractive index of 2.176, and the birefringence is 0.921. Light that passes straight through the layers has indices of 2.397 and 2.465, which differ by 0.068.", "Born charges in e, as means over directions: Ge +1.74 (principal values +0.47, +2.25 and +2.49), S −1.74 (principal values −2.49, −2.46 and −0.27).", "Static permittivity, with the ions free and the cell held: 2.51 along a, 10.2 along b and 8.93 along c, with a mean of 7.20. For a field straight across the layers it is 2.51. Of the 2.46 that the ions add to the mean, 1.36 comes from the vibration at 215 cm⁻¹ (kinetic energy 69% S and 31% Ge), 0.71 from that at 274 cm⁻¹ (72% S and 28% Ge) and 0.23 from that at 94 cm⁻¹ (67% Ge and 33% S). The polar vibrations' mean frequency, weighted by what each adds and taken over inverse squares, is 190 cm⁻¹.", "Optical vibrations at Γ, without the longitudinal shift, run from 0 to 341 cm⁻¹, and number 21. The lowest one's kinetic energy is 69% Ge and 31% S, and the highest one's 73% S and 27% Ge. With the field that a long polar wave brings, the highest frequency in any direction is 341 cm⁻¹.", "The lowest frequency is too near zero to tell whether the crystal would distort, since for such a vibration a real one under 20 cm⁻¹ can't be told from an imaginary one."], "on_the_method": {"caveats": ["The lowest frequency is too near zero to tell whether the crystal would distort, since for such a vibration a real one under 20 cm⁻¹ can't be told from an imaginary one.", "Its layers, chains or molecules are all but unbound in this functional, so its volume probably depends on where the relaxation stopped."]}}, "run_times": {"this_calculation": ["Our DFT code, revPBE DFPT Γ-point phonons, permittivity and Born charges with their ground state (8 atoms, 48 k-points, 96-point k-mesh for the field's response in a reduced basis): 2.0 min on 16 vCPUs (Intel Xeon)."]}}